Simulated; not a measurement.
{"formula": "Os4Al13", "space_group": "C2/m", "property": "orbital make-up of the electronic states", "method": {"name": "r²SCAN, with Löwdin's projections of the states", "program": "our DFT code", "known_error": "In our tests on 61 crystals, our DFT code and VASP agreed within 0.05 eV on a centre and 1 point on a share nine times in ten, but another choice of orbitals often changes a share by 10 to 60% of itself, and typically moves a centre by 0.1 eV, or by 0.3 for an early metal's d and 0.7 for a metal's p."}, "notes": ["Our DFT code projects the states on free atoms' orbitals, made orthogonal by Löwdin's method, and our own script averages over energy, so counts and shares are approximate.", "A shell's centre is the mean energy of the middle 80% of its filled states, over all its element's atoms, and its marks are the means around their 10% and 90% points. Its count includes its share of the bonds, so a formally empty shell has one too.", "Energies are from the Fermi level, and states are counted down to −12 eV, or −17 for Al 3p. A shell may have gaps between its marks, so its centre is a mean and needn't be a level. Weight in a distant band can pull a mark far out, and the centre too.", "Densities of states are of both spins, and are converged to about 5%, except beside narrow peaks and in dips. Those at the Fermi level are averaged over about 0.1 eV, so beside a steep edge they take in its tail.", "The rest of the states lies in shells that aren't named, such as most elements' outer s, or in no orbital, as between the atoms. Most metals' empty p shells aren't projected on, so their neighbours' counts and shares take in part of that weight.", "These states are calculated without spin–orbit coupling, which would split Os 5d."], "values": {"filled_shells": {"Os 5d": {"electrons_per_atom": 7.4, "centre_eV": -2.93, "lower_mark_eV": -5.4, "upper_mark_eV": -1.1}, "Al 3p": {"electrons_per_atom": 2.1, "centre_eV": -4.21, "lower_mark_eV": -8.4, "upper_mark_eV": -0.9}}, "states_at_the_fermi_level_per_eV_per_atom": 0.27, "mean_states_per_eV_per_atom_in_ranges_from_the_fermi_level": {"−1.5 to 0 eV": 0.39, "−0.3 to 0 eV": 0.28, "0 to 0.3 eV": 0.2, "0 to 1.5 eV": 0.17}, "shares_at_the_fermi_level_percent": {"Al 3p": 50, "Os 5d": 34, "the rest": 15}, "states_at_the_fermi_level_per_eV_per_atom_of_its_element": {"Os 5d": 0.39, "Al 3p": 0.18}}, "structure": {"cell": {"a": 17.587, "b": 4.21, "c": 7.801, "beta": 115.99}, "sites": [["Os", "4i", 0.2054, 0, 0.7079], ["Os", "4i", 0.4906, 0, 0.1947], ["Al", "2a", 0, 0, 0], ["Al", "4i", 0.0869, 0, 0.7957], ["Al", "4i", 0.0885, 0, 0.3655], ["Al", "4i", 0.241, 0, 0.3831], ["Al", "4i", 0.2948, 0, 0.0829], ["Al", "4i", 0.3701, 0, 0.8414], ["Al", "4i", 0.4145, 0, 0.4321]], "relaxed_in": "r²SCAN", "starting_structure": "a calculated one from the Materials Project"}, "ground_state": {"method": "r²SCAN", "program": "our DFT code", "energy_above_hull_meV_per_atom": 0, "magnetic_order": "none"}, "notes_on_the_results": {"notes": ["Within 1.5 eV of the Fermi level the density of states, per eV and atom and averaged over about 0.1 eV, is highest (0.52) at the lower end of that range. Within 1.5 eV of the Fermi level it is lowest (0.11) at +0.90 eV."]}, "run_times": {"this_property": ["Our DFT code, r²SCAN single point with density of states (17 atoms, 405 k-points, 2,560-point k-mesh for the density of states): 80 s on 16 vCPUs (AMD EPYC)."]}}